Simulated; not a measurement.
{"formula": "Sr2BiCoO6", "space_group": "I4/m", "property": "magnetic ground state among collinear orders", "method": {"name": "r²SCAN+U (U = 2.3 eV on Co)", "program": "dft", "known_error": "On oxides and halides with a U in our tests, it told rightly whether a magnet has a net moment or is an antiferromagnet in 158 of 184, missed measured ordered moments by 0.3 μB on average, and gave an order to 10 of 11 that really have none. Its competing phases and elements may have used one too. Put on one zero, their energies agreed within 0.13 meV per atom in nine of ten, but about one magnetic run in fifty ended in another state."}, "notes": ["The moments are spins alone, and a site's is that within a sphere whose radius is about 0.4 of its atom's shortest bond.", "A label such as O1 counts that element's sites, in the structure's order.", "The values with spin–orbit coupling rest on a further run, with no atom moved and the spins started along c. All the others leave it out.", "In our tests on oxides, the gap in r²SCAN with a U missed measured ones by 0.5 eV on average, and was about as often too wide as too narrow."], "caution": "Some of these results are doubtful; see the notes after them.", "structure": {"cell": {"a": 5.724, "c": 8.042}, "sites": [["Sr", "4d", 0, 0.5, 0.25], ["Bi", "2a", 0, 0, 0], ["Co", "2b", 0, 0, 0.5], ["O", "4e", 0, 0, 0.2642], ["O", "8h", 0.2008, 0.3026, 0]], "relaxed_in": "r²SCAN+U (U = 2.3 eV on Co)", "starting_structure": "a calculated one from the Alexandria database"}, "values": {"magnetic_order": "antiferromagnetic", "kind_of_order_is_decided_in_this_method": true, "net_moment_μB_per_formula_unit": 0.0, "site_moments_μB": {"Co": [2.93, -2.93], "O1": [0.12, -0.12], "O2": [0.05, -0.05]}, "with_spin_orbit": {"sizes_of_spin_moments_μB": {"Co": 2.93}}, "without_it_on_the_same_k_points": {"sizes_of_spin_moments_μB": {"Co": 2.93}}, "list_of_orders": [{"order": "the ground state's order (spins opposed in 2/3 of the Co–Co pairs at 5.71 Å)", "energy_meV_per_magnetic_atom": -64}, {"order": "spins opposed in half of the Co–Co pairs at 5.71 Å", "energy_meV_per_magnetic_atom": -33}, {"order": "parallel spins", "energy_meV_per_magnetic_atom": 0}, {"order": "no moments", "energy_meV_per_magnetic_atom": 751}]}, "ground_state": {"method": "r²SCAN+U", "program": "dft", "energy_above_hull_meV_per_atom": 36}, "notes_on_the_results": {"notes": ["By their coarse meshes of k-points, the list's energies can be several meV off.", "Spins are opposed in all of the Co–Co pairs at 5.71 Å and in none at 5.72 Å. The spins form alternating (001) layers, 4.0 Å apart.", "This is the lowest state found from five collinear starts. The list's distances and energies, per Co, are from rougher runs with fewer k-points, on the structure relaxed from parallel spins. With the two compared states relaxed and with the full k-points, this state lies 68 meV per Co below parallel spins. The list leaves out further states, from −50 up.", "The electrons with a U may settle in several states, and this is the lowest that a search found in this cell."]}}